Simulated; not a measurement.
{"formula": "La4CuO7", "space_group": "C2/m", "property": "band gap", "method": {"name": "HSE06, without phonons or spin–orbit coupling", "program": "dft", "known_error": "In our tests on nine magnetic oxides of copper, HSE06's gap was always wider than the measured one, by 1.4 eV on average."}, "notes": ["Whether the gap is direct is judged in the zone of the magnetic cell, which is twice as large as the crystal's primitive cell and folds its bands.", "Excitations within a partly filled d shell can absorb light far below this gap.", "The remaining notes are on the crystal's structure and ground state.", "r²SCAN can choose the wrong magnetic order, or give one to a crystal that really has none."], "values": {"band_gap_eV": 3.24, "gap_type": "indirect", "least_direct_gap_eV": 3.35, "sizes_of_the_largest_moments_within_atomic_spheres_μB": {"Cu": 0.64}}, "structure": {"cell": {"a": 13.371, "b": 4.047, "c": 9.22, "beta": 133.11}, "sites": [["La", "4i", 0.2551, 0, 0.8481], ["La", "4i", 0.4176, 0, 0.6185], ["Cu", "2a", 0, 0, 0], ["O", "2b", 0, 0.5, 0], ["O", "4i", 0.0823, 0, 0.8941], ["O", "4i", 0.2046, 0, 0.5559], ["O", "4i", 0.3669, 0, 0.2988]], "relaxed_in": "r²SCAN", "starting_structure": "a calculated one, made by putting other elements into a structure from the Materials Project or the Crystallography Open Database and relaxing it with the learned potential PET-OMat"}, "ground_state": {"method": "r²SCAN", "program": "dft", "energy_above_hull_meV_per_atom": 0, "band_gap_eV": 1.06, "magnetic_order": "antiferromagnetic"}, "run_times": {"this_property": ["HSE06 single point with band energies (24 atoms, 18 k-points, bands at 3 k-points, spin-polarised): 4.7 min on 16 vCPUs (AMD EPYC)."]}}